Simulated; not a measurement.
{"series": "Ions by the loss of X from SnHX3, in the gas", "what_changes": "the ligand X", "about": "These values are gathered from the members' own records, and the series may have further members that aren't given here. A pair of members is compared in the methods that have both. The methods disagree on it if two put it in opposite orders, each by more than any stated margin, and it's otherwise too close to tell if one is within that margin. Signs are counted likewise. A percentage is null where the mean size is within the margin. Agreement between methods doesn't show that they're right.", "quantities": [{"quantity": "the threshold at 0 K of dissociative attachment, with the electron on what is lost, in eV", "methods_and_checks": ["A threshold is the least energy that an electron has to bring for the parts at rest, with no barrier or resonance calculated, and a negative one means that the step gives out energy. Single points in PySCF, in a triple-zeta basis with diffuse functions (quadruple zeta for CCSD(T)), on ωB97X-D3(BJ) structures, with a shared spin–orbit shift and, unless the value is vertical, zero-point energy. A member may never have been made. Each ion has the lowest form that any start reached. Other isomers weren't searched for, and may lie lower. Thresholds of attachment aren't checked against measurements."], "members": [{"member": "e⁻ + SnHMe3 → SnHMe2 + CH3⁻ (X = Me)", "ωB97M-V": 2.91, "PBE0-D3(BJ)": 2.95, "r²SCAN-D4": 2.81, "B2GP-PLYP-D3(BJ)": 2.95, "CCSD(T)": 2.93}, {"member": "e⁻ + SnHEt3 → SnHEt2 + C2H5⁻ (X = Et)", "ωB97M-V": 2.99, "PBE0-D3(BJ)": 3.02, "r²SCAN-D4": 2.87, "B2GP-PLYP-D3(BJ)": 3.06, "CCSD(T)": 3.03}, {"member": "e⁻ + SnHCl3 → SnHCl2 + Cl⁻ (X = Cl)", "ωB97M-V": 0.16, "PBE0-D3(BJ)": 0.16, "r²SCAN-D4": 0.09, "B2GP-PLYP-D3(BJ)": 0.18, "CCSD(T)": 0.24}, {"member": "e⁻ + SnHBr3 → SnHBr2 + Br⁻ (X = Br)", "ωB97M-V": -0.15, "PBE0-D3(BJ)": -0.14, "r²SCAN-D4": -0.22, "B2GP-PLYP-D3(BJ)": -0.09, "CCSD(T)": -0.1}, {"member": "e⁻ + SnHI3 → SnHI2 + I⁻ (X = I)", "ωB97M-V": -0.52, "PBE0-D3(BJ)": -0.49, "r²SCAN-D4": -0.62, "B2GP-PLYP-D3(BJ)": -0.41, "CCSD(T)": -0.48}, {"member": "e⁻ + SnH(NH2)3 → SnH(NH2)2 + NH2⁻ (X = NH2, amido)", "ωB97M-V": 2.49, "PBE0-D3(BJ)": 2.46, "r²SCAN-D4": 2.31, "B2GP-PLYP-D3(BJ)": 2.47, "CCSD(T)": 2.5}, {"member": "e⁻ + SnH(OH)3 → SnH(OH)2 + OH⁻ (X = OH, hydroxo)", "ωB97M-V": 2.19, "PBE0-D3(BJ)": 2.17, "r²SCAN-D4": 2.1, "B2GP-PLYP-D3(BJ)": 2.15, "CCSD(T)": 2.23}, {"member": "e⁻ + SnH(OMe)3 → SnH(OMe)2 + OCH3⁻ (X = OMe, methoxo)", "ωB97M-V": 1.76, "PBE0-D3(BJ)": 1.65, "r²SCAN-D4": 1.56, "B2GP-PLYP-D3(BJ)": 1.78, "CCSD(T)": 1.88}], "agreement": {"margin": 0.05, "all methods": {"on_each_member's_sign": {"agree": 8, "disagree": 0}, "on_each_pair's_order": {"agree": 28, "disagree": 0}}, "PBE0-D3(BJ) against ωB97M-V": {"on_each_member's_sign": {"agree": 8, "disagree": 0}, "on_each_pair's_order": {"agree": 28, "disagree": 0}, "mean_difference": -0.00625, "mean_absolute_difference_as_percent_of_the_mean_size": 2.1, "mean_absolute_difference_in_changes_between_members_as_percent_of_their_mean_size": 3.2}, "r²SCAN-D4 against ωB97M-V": {"on_each_member's_sign": {"agree": 8, "disagree": 0}, "on_each_pair's_order": {"agree": 28, "disagree": 0}, "mean_difference": -0.116, "mean_absolute_difference_as_percent_of_the_mean_size": 7.1, "mean_absolute_difference_in_changes_between_members_as_percent_of_their_mean_size": 3.3}, "B2GP-PLYP-D3(BJ) against ωB97M-V": {"on_each_member's_sign": {"agree": 8, "disagree": 0}, "on_each_pair's_order": {"agree": 28, "disagree": 0}, "mean_difference": 0.0325, "mean_absolute_difference_as_percent_of_the_mean_size": 2.9, "mean_absolute_difference_in_changes_between_members_as_percent_of_their_mean_size": 3.5}, "CCSD(T) against ωB97M-V": {"on_each_member's_sign": {"agree": 8, "disagree": 0}, "on_each_pair's_order": {"agree": 28, "disagree": 0}, "mean_difference": 0.05, "mean_absolute_difference_as_percent_of_the_mean_size": 3.0, "mean_absolute_difference_in_changes_between_members_as_percent_of_their_mean_size": 2.3}}}, {"quantity": "the threshold at 0 K of dissociative ionisation, in eV", "methods_and_checks": ["A threshold is the least energy that an electron has to bring for the parts at rest, with no barrier or resonance calculated, and a negative one means that the step gives out energy. Single points in PySCF, in a triple-zeta basis with diffuse functions (quadruple zeta for CCSD(T)), on ωB97X-D3(BJ) structures, with a shared spin–orbit shift and, unless the value is vertical, zero-point energy. A member may never have been made. Each ion has the lowest form that any start reached. Other isomers weren't searched for, and may lie lower. The check that follows covers only the members that are marked as within it. On 16 measured thresholds of dissociative ionisation (of halomethanes, three hydrides and three carbonyls), ωB97M-V is off by a mean of 0.25 eV (2.1%), which passes the limit of 3% that was set beforehand, as do its trends."], "members": [{"member": "e⁻ + SnHMe3 → SnHMe2⁺ + CH3 + 2 e⁻ (X = Me)", "ωB97M-V": 9.62, "PBE0-D3(BJ)": 9.54, "r²SCAN-D4": 9.45, "B2GP-PLYP-D3(BJ)": 9.54, "CCSD(T)": 9.7}, {"member": "e⁻ + SnHEt3 → SnHEt2⁺ + C2H5 + 2 e⁻ (X = Et)", "ωB97M-V": 9.24, "PBE0-D3(BJ)": 9.11, "r²SCAN-D4": 9.02, "B2GP-PLYP-D3(BJ)": 9.19, "CCSD(T)": 9.35}, {"member": "e⁻ + SnHCl3 → SnHCl2⁺ + Cl + 2 e⁻ (X = Cl)", "ωB97M-V": 11.95, "PBE0-D3(BJ)": 11.92, "r²SCAN-D4": 11.99, "B2GP-PLYP-D3(BJ)": 11.9, "CCSD(T)": 11.97}, {"member": "e⁻ + SnHBr3 → SnHBr2⁺ + Br + 2 e⁻ (X = Br)", "ωB97M-V": 11.04, "PBE0-D3(BJ)": 11.09, "r²SCAN-D4": 11.16, "B2GP-PLYP-D3(BJ)": 11.07, "CCSD(T)": 11.1}, {"member": "e⁻ + SnHI3 → SnHI2⁺ + I + 2 e⁻ (X = I)", "ωB97M-V": 10.03, "PBE0-D3(BJ)": 10.08, "r²SCAN-D4": 10.06, "B2GP-PLYP-D3(BJ)": 10.05, "CCSD(T)": 10.01}, {"member": "e⁻ + SnH(NH2)3 → SnH(NH2)2⁺ + NH2 + 2 e⁻ (X = NH2, amido)", "ωB97M-V": 9.77, "PBE0-D3(BJ)": 9.65, "r²SCAN-D4": 9.62, "B2GP-PLYP-D3(BJ)": 9.72, "CCSD(T)": 9.85}, {"member": "e⁻ + SnH(OH)3 → SnH(OH)2⁺ + OH + 2 e⁻ (X = OH, hydroxo)", "ωB97M-V": 11.54, "PBE0-D3(BJ)": 11.42, "r²SCAN-D4": 11.47, "B2GP-PLYP-D3(BJ)": 11.52, "CCSD(T)": 11.64}, {"member": "e⁻ + SnH(OMe)3 → SnH(OMe)2⁺ + OCH3 + 2 e⁻ (X = OMe, methoxo)", "ωB97M-V": 10.57, "PBE0-D3(BJ)": 10.4, "r²SCAN-D4": 10.39, "B2GP-PLYP-D3(BJ)": 10.56, "CCSD(T)": 10.72}], "agreement": {"margin": 0.05, "all methods": {"on_each_member's_sign": {"agree": 8, "disagree": 0}, "on_each_pair's_order": {"agree": 28, "disagree": 0}}, "PBE0-D3(BJ) against ωB97M-V": {"on_each_member's_sign": {"agree": 8, "disagree": 0}, "on_each_pair's_order": {"agree": 28, "disagree": 0}, "mean_difference": -0.0687, "mean_absolute_difference_as_percent_of_the_mean_size": 0.9, "mean_absolute_difference_in_changes_between_members_as_percent_of_their_mean_size": 8.4}, "r²SCAN-D4 against ωB97M-V": {"on_each_member's_sign": {"agree": 8, "disagree": 0}, "on_each_pair's_order": {"agree": 28, "disagree": 0}, "mean_difference": -0.075, "mean_absolute_difference_as_percent_of_the_mean_size": 1.2, "mean_absolute_difference_in_changes_between_members_as_percent_of_their_mean_size": 12.6}, "B2GP-PLYP-D3(BJ) against ωB97M-V": {"on_each_member's_sign": {"agree": 8, "disagree": 0}, "on_each_pair's_order": {"agree": 28, "disagree": 0}, "mean_difference": -0.0262, "mean_absolute_difference_as_percent_of_the_mean_size": 0.4, "mean_absolute_difference_in_changes_between_members_as_percent_of_their_mean_size": 3.9}, "CCSD(T) against ωB97M-V": {"on_each_member's_sign": {"agree": 8, "disagree": 0}, "on_each_pair's_order": {"agree": 28, "disagree": 0}, "mean_difference": 0.0725, "mean_absolute_difference_as_percent_of_the_mean_size": 0.7, "mean_absolute_difference_in_changes_between_members_as_percent_of_their_mean_size": 5.3}}}, {"quantity": "the threshold at 0 K of dissociative attachment, with the electron on what remains, in eV", "methods_and_checks": ["A threshold is the least energy that an electron has to bring for the parts at rest, with no barrier or resonance calculated, and a negative one means that the step gives out energy. Single points in PySCF, in a triple-zeta basis with diffuse functions (quadruple zeta for CCSD(T)), on ωB97X-D3(BJ) structures, with a shared spin–orbit shift and, unless the value is vertical, zero-point energy. A member may never have been made. Each ion has the lowest form that any start reached. Other isomers weren't searched for, and may lie lower. Thresholds of attachment aren't checked against measurements."], "members": [{"member": "e⁻ + SnHMe3 → SnHMe2⁻ + CH3 (X = Me)", "ωB97M-V": 1.36, "PBE0-D3(BJ)": 1.34, "r²SCAN-D4": 1.12, "B2GP-PLYP-D3(BJ)": 1.31, "CCSD(T)": 1.33}, {"member": "e⁻ + SnHEt3 → SnHEt2⁻ + C2H5 (X = Et)", "ωB97M-V": 1.09, "PBE0-D3(BJ)": 1.06, "r²SCAN-D4": 0.82, "B2GP-PLYP-D3(BJ)": 1.08, "CCSD(T)": 1.09}, {"member": "e⁻ + SnHCl3 → SnHCl2⁻ + Cl (X = Cl)", "ωB97M-V": 0.49, "PBE0-D3(BJ)": 0.51, "r²SCAN-D4": 0.52, "B2GP-PLYP-D3(BJ)": 0.42, "CCSD(T)": 0.48}, {"member": "e⁻ + SnHBr3 → SnHBr2⁻ + Br (X = Br)", "ωB97M-V": -0.21, "PBE0-D3(BJ)": -0.08, "r²SCAN-D4": -0.08, "B2GP-PLYP-D3(BJ)": -0.16, "CCSD(T)": -0.18}, {"member": "e⁻ + SnHI3 → SnHI2⁻ + I (X = I)", "ωB97M-V": -0.95, "PBE0-D3(BJ)": -0.78, "r²SCAN-D4": -0.85, "B2GP-PLYP-D3(BJ)": -0.81, "CCSD(T)": -0.91}, {"member": "e⁻ + SnH(NH2)3 → SnH(NH2)2⁻ + NH2 (X = NH2, amido)", "ωB97M-V": 1.29, "PBE0-D3(BJ)": 1.25, "r²SCAN-D4": 1.12, "B2GP-PLYP-D3(BJ)": 1.27, "CCSD(T)": 1.3}, {"member": "e⁻ + SnH(OH)3 → SnH(OH)2⁻ + OH (X = OH, hydroxo)", "ωB97M-V": 1.51, "PBE0-D3(BJ)": 1.47, "r²SCAN-D4": 1.46, "B2GP-PLYP-D3(BJ)": 1.51, "CCSD(T)": 1.58}, {"member": "e⁻ + SnH(OMe)3 → SnH(OMe)2⁻ + OCH3 (X = OMe, methoxo)", "ωB97M-V": 0.63, "PBE0-D3(BJ)": 0.55, "r²SCAN-D4": 0.51, "B2GP-PLYP-D3(BJ)": 0.74, "CCSD(T)": 0.81}], "agreement": {"margin": 0.05, "all methods": {"on_each_member's_sign": {"agree": 8, "disagree": 0}, "on_each_pair's_order": {"agree": 26, "disagree": 0, "too_close_to_tell": 2}}, "PBE0-D3(BJ) against ωB97M-V": {"on_each_member's_sign": {"agree": 8, "disagree": 0}, "on_each_pair's_order": {"agree": 27, "disagree": 0, "too_close_to_tell": 1}, "mean_difference": 0.0137, "mean_absolute_difference_as_percent_of_the_mean_size": 7.0, "mean_absolute_difference_in_changes_between_members_as_percent_of_their_mean_size": 10.0}, "r²SCAN-D4 against ωB97M-V": {"on_each_member's_sign": {"agree": 8, "disagree": 0}, "on_each_pair's_order": {"agree": 26, "disagree": 0, "too_close_to_tell": 2}, "mean_difference": -0.0738, "mean_absolute_difference_as_percent_of_the_mean_size": 14.7, "mean_absolute_difference_in_changes_between_members_as_percent_of_their_mean_size": 18.5}, "B2GP-PLYP-D3(BJ) against ωB97M-V": {"on_each_member's_sign": {"agree": 8, "disagree": 0}, "on_each_pair's_order": {"agree": 27, "disagree": 0, "too_close_to_tell": 1}, "mean_difference": 0.0187, "mean_absolute_difference_as_percent_of_the_mean_size": 6.0, "mean_absolute_difference_in_changes_between_members_as_percent_of_their_mean_size": 8.9}, "CCSD(T) against ωB97M-V": {"on_each_member's_sign": {"agree": 8, "disagree": 0}, "on_each_pair's_order": {"agree": 27, "disagree": 0, "too_close_to_tell": 1}, "mean_difference": 0.0363, "mean_absolute_difference_as_percent_of_the_mean_size": 4.9, "mean_absolute_difference_in_changes_between_members_as_percent_of_their_mean_size": 7.2}}}]}